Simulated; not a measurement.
{"formula": "GdCu2O4", "space_group": "I4_1/a", "property": "electric field gradients and quadrupole couplings", "method": {"name": "r²SCAN", "program": "dft", "known_error": "In our tests on 74 crystals, none a known magnet or with a U, 83 quadrupole couplings lay typically 10% from the measured ones, but small ones can be far off, and in four salts with nearly degenerate d orbitals Fe's Mössbauer splittings were mostly 1.6 to 3 times too large."}, "notes": ["The gradients are for atoms at rest. Vzz is the tensor's principal value of largest size. A coupling is the size of eQVzz/h, for the isotope's tabulated quadrupole moment Q (Stone, IAEA, INDC(NDS)-0833, 2021).", "Spin–orbit coupling is left out, which can move the gradients at and beside Gd. In our tests it moved some heavy elements' by next to nothing, and Bi's in Bi₂Se₃ by over half.", "The gradient at Gd is less sure than the known error says: in our tests on three metals, Gd's was 0.4 to 1.6 times the measured one.", "The remaining notes are on the crystal's structure and ground state.", "r²SCAN can choose the wrong magnetic order, or give one to a crystal that really has none."], "caution": "The crystal's structure or ground state is in some doubt; see the notes after the results.", "values": {"sites": {"Gd": {"Vzz_1e21_V_per_m2": 3.0, "asymmetry": 0.39, "isotope": "155Gd", "quadrupole_coupling_size_MHz": 92.0, "highest_NQR_line_MHz": 47.1}, "Cu": {"Vzz_1e21_V_per_m2": -9.51, "asymmetry": 0.16, "isotope": "63Cu", "quadrupole_coupling_size_MHz": 50.6, "highest_NQR_line_MHz": 25.4}, "O": {"Vzz_1e21_V_per_m2": 9.48, "asymmetry": 0.68, "isotope": "17O", "quadrupole_coupling_size_MHz": 5.87, "highest_NQR_line_MHz": 1.64}}}, "structure": {"origin_choice": 2, "cell": {"a": 5.692, "c": 9.613}, "sites": [["Gd", "4a", 0, 0.25, 0.125], ["Cu", "8d", 0, 0, 0.5], ["O", "16f", 0.145, 0.0365, 0.3238]], "relaxed_in": "r²SCAN", "starting_structure": "a calculated one from the Alexandria database"}, "ground_state": {"method": "r²SCAN", "program": "dft", "energy_above_hull_meV_per_atom": 0, "magnetic_order": "antiferromagnetic", "kind_of_order_is_decided_in_this_method": false}, "notes_on_the_results": {"notes": ["By Löwdin's projections, Cu's d orbitals hold 9.19 electrons, and dxy + dx²−y² − (dxz + dyz)/2 − dz² is −0.65, with z along the axis of Vzz. These counts move charge from anions to cations, so they compare only between sites with like neighbours, and to about 0.03 electron. A positive imbalance makes Vzz more positive, but uneven p orbitals, which aren't counted, often outweigh it.", "The gradients are those of the magnetic state, whose order, uneven filling of the orbitals or slight distortion can give a site a gradient or an asymmetry that the structure's symmetry forbids. Where it makes a site's atoms differ, the largest is given. Vzz runs from −9.51 to −5.04 at Cu and from +9.15 to +9.48 at O. An NQR line leaves out the hyperfine field of that order, which would split it.", "The remaining notes are on the crystal's structure and ground state.", "The magnetic order is undecided, since the runs disagree on how the lowest states rank.", "In its magnetic order, a distortion strains the crystal by up to 1.7% and shifts atoms by up to 0.05 Å, which is averaged out in the structure that is given.", "Without a U, the gap in r²SCAN of a compound with moments on an open d shell can be several times too narrow."]}, "run_times": {"this_property": ["r²SCAN single point with electric field gradients (14 atoms, 245 k-points, spin-polarised): 2.1 min on 16 vCPUs (AMD EPYC).", "r²SCAN single point (14 atoms, 245 k-points, spin-polarised): 2.6 min on 16 vCPUs (AMD EPYC).", "Together these used 75 vCPU-minutes."]}}